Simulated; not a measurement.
{"title": "A matched pair for the selective deposition of Ru: Ru(tmm)(CO)₃, with SiMe₃(NMe₂) as the inhibitor, on Ru(0001) and on bare Al₂O₃", "precursor": "Ru(tmm)(CO)₃ [tricarbonyl(trimethylenemethane)ruthenium]", "inhibitor": "SiMe₃(NMe₂) [(dimethylamino)trimethylsilane]", "co-reactant": "H₂ [hydrogen]", "series": ["Selective deposition: Ru(tmm)(CO)₃ [tricarbonyl(trimethylenemethane)ruthenium], after SiMe₃(NMe₂) [(dimethylamino)trimethylsilane], on two surfaces. The first is bare Ru(0001), and the second is each member in turn"], "method": "Plane-wave PAW DFT, on periodic slabs. Learned potentials quenched any glass and proposed the poses and paths, and r²SCAN+rVV10 refined the lowest, so it gives the structures, bond lengths and charges. The other functionals' energies are single points on those structures, with hybrids only where the slab has a gap. A lower pose or path may exist, and only a few sorts of first reaction were searched. On a layer those were up to three sorts at what is left of the surface, and one attack on the inhibitor.", "known_errors": "Such calculations failed our test of whether they predict a measured selectivity. A kinetic rule, which we fixed beforehand, turned their energies into a call of growth on one surface, on the other, or with no selectivity. It was right for 22 of 50 published cases (44%), where always saying “no selectivity” is right for 25. Of the 25 selective cases it got 6 and had 3 backwards, and it called 9 of the other 25 selective. Where all the functionals agreed it was right for 19 of 38. On 24 further cases it got 11, as does that same guess. This tests the slabs, the energies and that rule together, and says nothing of any one energy's accuracy. The simpler comparisons of rates that are given here weren't tested themselves, and neither they nor the methods' agreement should be read as a forecast of whether or where a film grows. Each surface is one small, ideal patch, which is taken to stay as it is. A rate is that of the most reactive site that was found, however scarce, so a face with few such sites can seem as reactive as one with many. Steps, grain boundaries, dirt, later reactions, the precursor's decomposition in the gas and the growth of nuclei are left out, so a ratio of first steps' rates isn't a film's selectivity. This method's transition states missed our check against measurements: r²SCAN+rVV10 put 18 of 19, mostly of small molecules on silicon and metals, lower against the gas than experiments do, and was off by 0.38 eV on average (76% of their mean size, or 3.7 decades in a rate at 250 °C), and rev-vdW-DF2 by 0.30 eV (59%). A second check judged r²SCAN+rVV10's mean errors by pass marks that we fixed beforehand. Its measurements are mostly of small molecules, and its desorptions mostly of weakly bound ones, near 200 K. The 55 free-energy barriers to desorption from metals were 22% off, mostly too high, which passes, but is no better than guessing one value for all (rev-vdW-DF2 was 30% off, mostly too low, and misses). Without Au and Ag r²SCAN+rVV10's error is 32%, which would miss. The 31 on bare oxides and graphite were 18% off, which passes (rev-vdW-DF2 was 29% off, and misses). The 20 prefactors of desorption were 1.5 decades off, mostly too high, which only just passes, but is no better than guessing one value for all. The 16 free-energy barriers to a first reaction on metals were 26% off, mostly too low, which misses (rev-vdW-DF2 was 26% off, mostly too low, and misses). The 14 free-energy barriers to a layer's decomposition on metals were 51% off, mostly too high, which misses, and is no better than guessing one value for all (rev-vdW-DF2 was 50% off, and misses). The worst was four times too high, in a perfect layer that left its fragments no free site, and 3 more layers gave no value. The 10 chances that a precursor reacts at a collision were 4.2 decades off, too high in 8, which misses, and is no better than guessing one value for all (rev-vdW-DF2 was 4.0 decades off, too high in 8, and misses). About half of those references are our estimates from the dose that saturates a face, whereas the calculation is for its best site. The 12 chances that H₂ or CH₄ reacts at a collision with a metal were 1.6 decades off, too high in 12, which passes (rev-vdW-DF2 was 1.0 decades off, too high in 10, and passes). The 43 full layers' densities were 27% off, which misses. On metals the outcome was right for 42 of 43 molecules that react on heating, and 18 of 27 that leave whole, which misses. Another 5 of its slowest cases hadn't ended. No rate was checked for a precursor of Mo, Ru or Hf, on a native oxide, or for any precursor on a layer. ", "definitions": "Energies are electronic ones, in eV, with no zero-point term. A binding energy, a top and a reaction energy count from the surface and the molecule apart, and are negative where they lie lower. A reaction's top is its highest saddle, or what stands in for one, and its products may lie higher still. Its barrier is that top above the whole molecule's bound state, as it's given. No barrier was searched between that state and the gas or a path's start, so the desorption barrier is taken as the binding's size. A reaction's values are those of the site where its path was followed, and its product may lie lower at another. A table of the fastest reaction's rates takes each method's own fastest at each temperature. But on a layer each reaction's way in from the gas was followed too, and gives the top where it's the harder step. A layer's loss counts from the intact layer, with any co-reactant apart. It's that of one of the better-held molecules, so a weaker one may go sooner, and the last ones later. A method that has no value for it is given r²SCAN+rVV10's in the fates. Those and the uptakes are a freshly dosed layer's, before any co-reactant. A star marks what is bound to the surface, and ·H a molecule or ligand that has taken up a hydrogen.", "rates": {"about": "Rates are by transition-state theory, from each named method's energies on r²SCAN+rVV10's structures, with a value for each temperature. The spread is the range of the methods' logarithms. rev-vdW-DF2 and optB88-vdW are close kin, so their agreement shows little. Gases are ideal, with their translation, rigid rotation, symmetry number and spin. Calculated vibrations are r²SCAN+rVV10's harmonic ones, of the whole molecule and of the surface's light atoms that it engages. A small imaginary one counts as real, and any under 50 cm⁻¹ is raised to that. Estimated vibrations come from a rule of ours, which turns a gas's rigid motions into soft vibrations and is fitted to calculated ones, so their prefactors are only typical ones. On 919 calculated states, most of them outside that fit, it misses the free energy's thermal part by 12% on average (about 13-fold in a rate at 280 °C), and by far more with bulky ligands, so it's shifted to match a like calculated state where there is one. For a bulky precursor that is bonded or reacting on an insulator's layer, that shift instead comes from fits of ours to how tightly its structure is held, made on about 4,000 calculated states. With each face left out in turn, they miss those states' thermal part by 5% on average (about threefold in a rate at 250 °C). They're less sure in the most crowded states, and at a top that is no saddle. On a conductor's layer the same fits are used, and are less sure, since they were made on insulators. They're corrected there by half of their mean miss on the clean face, for that precursor or else for others. Every site is taken to cover 0.2 nm², to match the calculated one, to ignore its neighbours and to trap each molecule that strikes it while it's empty. Desorption follows from that by detailed balance. “At once” marks a constant over kT/h, about 10¹³ s⁻¹, where this theory fails and no spread is given. A reaction's rate is how fast an unreacted site is converted for good, if that were its only reaction. A product can fall back until its by-product leaves, or until a further step uses it up, which is assumed to take a second. Only the time that a site spends unreacted is counted, unless a reaction's note says otherwise, so a rate can exceed that step's. A layer's group that leaves as a molecule counts as lost only once it's in the gas. An H atom that splits off an arriving molecule on a metal is assumed not to return. The rate includes the wait for a molecule, so it can't exceed the collisions, and methods that all reach that limit may still differ on the barrier. Tunnelling, other conformers and a weakly bound molecule's free gliding are left out, so the spread isn't the whole error. These are single steps on an ideal face, and not rates of growth.", "celsius": [150, 250, 350], "pressures_Pa": {"precursor": 10, "inhibitor": 100, "co-reactant": 100}}, "surfaces": {"Ru(0001)": {"is": "bare Ru(0001)", "work_function_eV": {"r²SCAN+rVV10": 5.15}}, "bare Al₂O₃": {"is": "bare amorphous Al₂O₃", "note": "This is one patch of 1.1 nm² of one glass, whose sites differ from each other and from other patches'.", "slab's_band_edges_from_the_vacuum_eV": {"r²SCAN+rVV10": {"highest_filled": -7.2, "lowest_empty": -2.87}, "HSE06-D3(BJ)": {"highest_filled": -8.03, "lowest_empty": -2.64}}}}, "precursor_on_the_clean_surfaces": {"Ru(0001)": {"cell": "1.01 nm², 64 atoms before the gas, 3×3 k-points and 540 eV", "doubts": ["Some of these results are doubtful; see the notes after them."], "whole_molecule": {"held_by": "10 bonds between its C and the face's Ru, 3 bonds between its Ru and the face's Ru and 1 bond between its O and the face's Ru", "shortest_distances_Å": {"its C to the face's Ru": 2.0, "its Ru to the face's Ru": 2.66, "its O to the face's Ru": 2.19}, "its_most_stretched_bond": "Ru–C, by 61%", "bader_charge_of_the_bound_molecule_e": -1.39, "binding_energy_eV": {"r²SCAN+rVV10": -4.17, "rev-vdW-DF2": -3.54, "optB88-vdW": -3.2, "spread": "0.97 eV (23%)"}, "vibrations": "calculated", "desorption": {"log10_prefactor_per_second_at_250_C": 18.9, "log10_rate_constant_per_second": {"r²SCAN+rVV10": [-32.3, -22.5, -15.8], "rev-vdW-DF2": [-24.7, -16.3, -10.7], "optB88-vdW": [-20.7, -13.1, -8.0], "spread": [11.6, 9.4, 7.8]}}}, "fastest_reaction_by_r²SCAN+rVV10_at_250_C": {"equation": "Ru(tmm)(CO)₃ → C₇H₅O₃Ru* + H*, by C–H scission", "doubts": ["Its top is the highest structure on the lowest way through all that DFT's search calculated, and may be no true saddle.", "Some of these results are doubtful; see the notes after them."], "sort": "scission of one of its C–H bonds", "lengths_at_its_top_Å": {"C–H, parting": 1.57}, "bader_charge_of_the_gas's_atoms_at_its_end_e": -1.74, "reaction_energy_eV": {"r²SCAN+rVV10": -4.55, "rev-vdW-DF2": -3.88, "optB88-vdW": -3.49, "spread": "1.06 eV (23%)"}, "vibrations": "calculated", "log10_prefactor_per_second_at_250_C": 13.1, "notes_on_the_results": {"doubts": ["An approximate top stands in for its transition state, so its rate is rough."]}}, "other_reactions": [{"equation": "Ru(tmm)(CO)₃ → Ru(tmm)(CO)₂* + CO*", "doubts": ["Some of these results are doubtful; see the notes after them."], "r²SCAN+rVV10": {"reaction_energy_eV": -4.26}, "notes_on_the_results": {"doubts": ["At 250 °C its product mostly falls back.", "Its top has no imaginary vibration among the atoms that were moved, so it's very flat, or needs more of the face to move.", "Its reaction energy is that of a lower form of the product, to which no way was calculated."]}}], "notes_on_the_results": {"doubts": ["The bound molecule has a bond far longer than in the gas (Ru–C, by 61%), so it's only loosely called whole. Its binding, and the barriers that count from it, are those of a molecule that has already opened or partly come apart."]}}, "bare Al₂O₃": {"cell": "1.11 nm², 99 atoms before the gas, 1×1 k-points and 540 eV", "doubts": ["Some of these results are doubtful; see the notes after them."], "whole_molecule": {"held_by": "1 bond between its C and the face's Al and 1 bond between its Ru and the face's O", "shortest_distances_Å": {"its C to the face's Al": 2.02, "its Ru to the face's O": 2.17}, "its_most_stretched_bond": "Ru–C, by 53%", "bader_charge_of_the_bound_molecule_e": -0.11, "binding_energy_eV": {"r²SCAN+rVV10": -1.39, "rev-vdW-DF2": -1.17, "optB88-vdW": -1.42, "HSE06-D3(BJ)": -1.43, "ωB97M-V": -1.36, "spread": "0.26 eV (19%)"}, "vibrations": "calculated", "desorption": {"log10_prefactor_per_second_at_250_C": 18.1, "log10_rate_constant_per_second": {"r²SCAN+rVV10": [2.7, 5.7, 7.6], "rev-vdW-DF2": [5.3, 7.8, 9.4], "optB88-vdW": [2.3, 5.3, 7.4], "HSE06-D3(BJ)": [2.2, 5.2, 7.3], "ωB97M-V": [3.0, 6.0, 7.9], "spread": [3.1, 2.6, 2.1]}}}, "fastest_reaction_by_r²SCAN+rVV10_at_250_C": {"equation": "Ru(tmm)(CO)₃ → Ru(tmm)(CO)₂* + CO", "sort": "loss of its CO to the gas", "lengths_at_its_top_Å": {"Ru–C, parting": 3.34, "Ru–O, forming": 2.08}, "reaction_energy_with_the_by_product_in_the_gas_eV": {"r²SCAN+rVV10": 0.19, "rev-vdW-DF2": 0.33, "optB88-vdW": 0.07, "HSE06-D3(BJ)": 0.04, "ωB97M-V": -0.04, "spread": "0.37 eV (195%)"}, "desorption_barrier_of_the_by_product_eV": {"r²SCAN+rVV10": 0.24, "rev-vdW-DF2": 0.18, "optB88-vdW": 0.24, "HSE06-D3(BJ)": 0.22, "ωB97M-V": 0.17, "spread": "0.07 eV (29%)"}, "vibrations": "calculated", "log10_prefactor_per_second_at_250_C": 14.7}, "other_reactions": [{"equation": "Ru(tmm)(CO)₃ → RuC₇H₆O₃*, with new covalent bonds", "r²SCAN+rVV10": {"reaction_energy_eV": -1.21}, "notes_on_the_results": {"doubts": ["At 250 °C its product mostly falls back."]}}], "notes_on_the_results": {"doubts": ["The bound molecule has a bond far longer than in the gas (Ru–C, by 53%), so it's only loosely called whole. Its binding, and the barriers that count from it, are those of a molecule that has already opened or partly come apart."]}}}, "inhibitor_on_the_clean_surfaces": {"Ru(0001)": {"cell": "1.01 nm², 64 atoms before the gas, 3×3 k-points and 510 eV", "whole_molecule": {"held_by": "1 bond between its N and the face's Ru", "shortest_distances_Å": {"its N to the face's Ru": 2.35}, "its_most_stretched_bond": "Si–N, by 5%", "bader_charge_of_the_bound_molecule_e": 0.03, "binding_energy_eV": {"r²SCAN+rVV10": -1.45, "rev-vdW-DF2": -1.1, "optB88-vdW": -1.15, "spread": "0.35 eV (24%)"}, "vibrations": "calculated", "desorption": {"log10_prefactor_per_second_at_250_C": 18.7, "log10_rate_constant_per_second": {"r²SCAN+rVV10": [1.7, 5.0, 7.2], "rev-vdW-DF2": [5.9, 8.4, 10.0], "optB88-vdW": [5.3, 7.9, 9.6], "spread": [4.2, 3.4, 2.8]}}}, "fastest_reaction_by_r²SCAN+rVV10_at_250_C": {"equation": "SiMe₃(NMe₂) → C₅H₁₄NSi* + H*, by C–H scission", "doubts": ["Some of these results are doubtful; see the notes after them."], "sort": "scission of one of its C–H bonds", "lengths_at_its_top_Å": {"C–H, parting": 1.45}, "bader_charge_of_the_gas's_atoms_at_its_end_e": -0.6, "reaction_energy_eV": {"r²SCAN+rVV10": -2.25, "rev-vdW-DF2": -1.81, "optB88-vdW": -1.68, "spread": "0.57 eV (25%)"}, "vibrations": "calculated", "log10_prefactor_per_second_at_250_C": 12.0, "notes_on_the_results": {"doubts": ["Its reaction energy is that of a lower form of the product, to which no way was calculated."]}}, "other_reactions": [{"equation": "SiMe₃(NMe₂) → SiMe₃* + NMe₂*", "doubts": ["Some of these results are doubtful; see the notes after them."], "r²SCAN+rVV10": {"reaction_energy_eV": -2.14}, "notes_on_the_results": {"doubts": ["No path was found.", "On its path the molecule comes near its periodic image, so the values include that contact.", "Its reaction energy is that of a lower form of the product, to which no way was calculated."]}}]}, "bare Al₂O₃": {"cell": "1.11 nm², 99 atoms before the gas, 1×1 k-points and 540 eV", "whole_molecule": {"held_by": "1 bond between its N and the face's Al", "shortest_distances_Å": {"its N to the face's Al": 2.01}, "its_most_stretched_bond": "Si–N, by 6%", "bader_charge_of_the_bound_molecule_e": 0.01, "binding_energy_eV": {"r²SCAN+rVV10": -1.95, "rev-vdW-DF2": -1.76, "optB88-vdW": -1.96, "HSE06-D3(BJ)": -1.98, "ωB97M-V": -1.99, "spread": "0.23 eV (12%)"}, "vibrations": "calculated", "desorption": {"log10_prefactor_per_second_at_250_C": 19.1, "log10_rate_constant_per_second": {"r²SCAN+rVV10": [-2.4, 1.8, 4.5], "rev-vdW-DF2": [-0.2, 3.5, 6.0], "optB88-vdW": [-2.6, 1.6, 4.4], "HSE06-D3(BJ)": [-2.8, 1.4, 4.3], "ωB97M-V": [-2.8, 1.4, 4.2], "spread": [2.6, 2.1, 1.8]}}}, "fastest_reaction_by_r²SCAN+rVV10_at_250_C": {"equation": "SiMe₃(NMe₂) → SiMe₃* + NMe₂*", "doubts": ["Some of these results are doubtful; see the notes after them."], "sort": "scission of its Si–NMe₂ bond", "lengths_at_its_top_Å": {"Si–N, parting": 2.09, "Si–O, forming": 1.88, "N–Al, forming": 1.88}, "bader_charge_of_the_gas's_atoms_at_its_end_e": 0.03, "reaction_energy_eV": {"r²SCAN+rVV10": -2.17, "rev-vdW-DF2": -1.97, "optB88-vdW": -2.21, "HSE06-D3(BJ)": -2.3, "ωB97M-V": -2.23, "spread": "0.33 eV (15%)"}, "vibrations": "calculated", "log10_prefactor_per_second_at_250_C": 12.1, "notes_on_the_results": {"doubts": ["By r²SCAN+rVV10 at 250 °C its product mostly falls back, so its rate rests on the assumed further step, and would be higher if that is quicker."]}}, "other_reactions": [{"equation": "SiMe₃(NMe₂) → SiC₄H₁₂N* + CH₃*", "r²SCAN+rVV10": {"reaction_energy_eV": -2.55}}]}}, "inhibitor_layers": {"Ru(0001)": {"form": "a layer of SiC₅H₁₄N from SiMe₃(NMe₂), held by C–Ru and N–Ru bonds (SiMe₃(NMe₂) → SiC₅H₁₄N* + ½ H₂)", "molecules_in_the_cell": 3, "molecules_per_nm2": 1.9, "height_Å": 5.4, "bonds_to_the_face": {"C–Ru": {"for_each_molecule": 3.0, "mean_Å": 2.33}, "N–Ru": {"for_each_molecule": 1.0, "mean_Å": 2.34}}, "share_of_the_face_hidden_from_above": 0.8, "widest_opening_from_above_Å": 1.8, "widest_opening_with_one_missing_Å": 7.6, "energy_of_adding_the_first_eV": {"r²SCAN+rVV10": -1.65, "rev-vdW-DF2": -1.35, "optB88-vdW": -1.29, "spread": "0.36 eV (22%)"}, "loss_by_heat": {"equation": "C₅H₁₄NSi* → CH₂* + C₄H₁₂NSi*", "doubts": ["Only the scission of one of each molecule's Si–C bonds was searched. Its other bonds may part far sooner.", "Some of these results are doubtful; see the notes after them."], "reaction_energy_eV": {"r²SCAN+rVV10": -0.73, "rev-vdW-DF2": -0.68, "optB88-vdW": -0.59, "spread": "0.14 eV (19%)"}, "vibrations": "calculated and estimated", "log10_rate_of_crossing_its_top_per_molecule_per_second": {"r²SCAN+rVV10": [10.1, 10.6, 11.0], "rev-vdW-DF2": [10.3, 10.8, 11.1], "optB88-vdW": [9.4, 10.1, 10.5], "spread": [0.9, 0.7, 0.6]}, "notes_on_the_results": {"doubts": ["By r²SCAN+rVV10 at 250 °C its product mostly falls back, so its rate of crossing is an upper limit on its decomposing by this path.", "Another proposed path, which might be lower, came to nothing in DFT.", "In C₅H₁₄NSi* → CH₂* + C₄H₁₂NSi* nothing was followed to the gas. Its products were reached by no joined path, and may still lie far above their lowest places. So the molecule may decompose nearly as fast as it crosses that top.", "Its reaction energy is that of a lower form of the product, to which no way was calculated."]}}, "loss_by_H₂": {"equation": "C₅H₁₄NSi* + H₂ → SiMe₃(NMe₂) + H*", "doubts": ["Some of these results are doubtful; see the notes after them."], "reaction_energy_with_the_by_product_in_the_gas_eV": {"r²SCAN+rVV10": 0.61, "rev-vdW-DF2": 0.45, "optB88-vdW": 0.54, "spread": "0.16 eV (26%)"}, "vibrations": "calculated", "log10_rate_per_molecule_per_second": {"r²SCAN+rVV10": [-1.6, 2.5, 4.5], "rev-vdW-DF2": [1.6, 3.6, 3.9], "optB88-vdW": [2.0, 3.4, 3.5], "spread": [3.6, 1.1, 1.0]}, "notes_on_the_results": {"doubts": ["Its path passes through a minimum at -1.14 eV in r²SCAN+rVV10, and its rate includes the wait there, with another state's vibrations standing in for that minimum's.", "This is of H₂'s binding. The face has rearranged under the bound molecule, in that 2 of its Ru–C and 1 of its Ru–H bonds parted. The binding includes that, and no barrier to it was searched for.", "This is of H₂'s binding. The bound molecule has a bond far longer than in the gas (H–H, by 31%), so it's only loosely called whole.", "The layer is crowded, in that its weakest molecule gains 0.4 eV less than a lone one in r²SCAN+rVV10. Any one molecule's loss can relieve that, so a fast loss may only thin the layer."]}}}, "bare Al₂O₃": {"form": "a layer of SiC₄H₁₂N and CH₃ from SiMe₃(NMe₂), held by Si–O and N–Al bonds (SiMe₃(NMe₂) → SiC₄H₁₂N* + CH₃*)", "doubts": ["Some of these results are doubtful; see the notes after them."], "molecules_in_the_cell": 1, "molecules_per_nm2": 0.9, "height_Å": 4.0, "bonds_to_the_face_of_its_largest_fragment": {"Si–O": {"for_each_molecule": 1.0, "mean_Å": 1.66}, "Si–Al": {"for_each_molecule": 1.0, "mean_Å": 2.61}, "N–Al": {"for_each_molecule": 1.0, "mean_Å": 2.02}}, "share_of_the_face_hidden_from_above": 0.5, "widest_opening_from_above_Å": 5.5, "energy_of_adding_the_first_eV": {"r²SCAN+rVV10": -2.62, "rev-vdW-DF2": -2.39, "optB88-vdW": -2.61, "HSE06-D3(BJ)": -2.73, "ωB97M-V": -2.67, "spread": "0.34 eV (13%)"}, "notes_on_the_results": {"doubts": ["The layer that we call full hides 50% of the face, not counting the face's own groups, and has an opening 5.5 Å wide. One more molecule can be added, and only our criterion on its energy stops the layer there."]}}}, "precursor_on_a_full_layer": {"Ru(0001)": {"note": "These take the layer as given, though r²SCAN+rVV10 doesn't show it to stay at 150 or 250 or 350 °C.", "cell": "1.57 nm², with 163 atoms in the slab and its layer, 2×2 k-points and a cutoff of 540 eV", "not_searched": ["No attack on the inhibitor was searched, since none of the usual sorts suits it and this precursor."], "whole_molecule": {"held_by": "no bond or hydrogen bond, going by distances", "shortest_distances_Å": {"its O to an inhibitor's H": 2.4}, "height_of_its_Ru_above_the_undisturbed_layer's_highest_heavy_atom_Å": 2.3, "bader_charge_of_the_bound_molecule_e": -0.02, "binding_energy_eV": {"r²SCAN+rVV10": -0.45, "rev-vdW-DF2": -0.33, "optB88-vdW": -0.55, "spread": "0.22 eV (49%)"}, "vibrations": "estimated", "desorption": {"log10_rate_constant_per_second": {"r²SCAN+rVV10": ["at once", "at once", "at once"], "rev-vdW-DF2": ["at once", "at once", "at once"], "optB88-vdW": [12.3, "at once", "at once"]}}}, "notes_on_the_results": {"doubts": ["The whole precursor binds more strongly once it has entered between the inhibitors, which is listed as a reaction."]}}, "bare Al₂O₃": {"cell": "1.11 nm², with 121 atoms in the slab and its layer, 1×1 k-points and a cutoff of 540 eV", "not_searched": ["The layer leaves no site for a reaction in which its C bonds to the face's O.", "No attack on the inhibitor was searched, since none of the usual sorts suits it and this precursor."], "whole_molecule": {"held_by": "no bond or hydrogen bond, going by distances", "shortest_distances_Å": {"its H to the face's Al": 2.85}, "height_of_its_Ru_above_the_undisturbed_layer's_highest_heavy_atom_Å": 0.4, "bader_charge_of_the_bound_molecule_e": -0.02, "binding_energy_eV": {"r²SCAN+rVV10": -0.89, "rev-vdW-DF2": -0.8, "optB88-vdW": -1.1, "HSE06-D3(BJ)": -1.01, "ωB97M-V": -0.96, "spread": "0.30 eV (34%)"}, "vibrations": "estimated", "desorption": {"log10_prefactor_per_second_at_250_C": 17.6, "log10_rate_constant_per_second": {"r²SCAN+rVV10": [8.3, 10.1, 11.3], "rev-vdW-DF2": [9.4, 11.0, 12.0], "optB88-vdW": [5.8, 8.1, 9.6], "HSE06-D3(BJ)": [6.8, 8.9, 10.3], "ωB97M-V": [7.5, 9.4, 10.7], "spread": [3.6, 2.9, 2.4]}}}, "fastest_reaction_by_r²SCAN+rVV10_at_250_C": {"equation": "Ru(tmm)(CO)₃ → Ru(tmm)(CO)₂* + CO", "doubts": ["Some of these results are doubtful; see the notes after them."], "sort": "loss of its CO to the gas", "lengths_at_its_top_Å": {"Ru–C, parting": 2.78, "Ru–O, forming": 2.7}, "reaction_energy_with_the_by_product_in_the_gas_eV": {"r²SCAN+rVV10": 0.52, "rev-vdW-DF2": 0.54, "optB88-vdW": 0.19, "HSE06-D3(BJ)": 0.37, "ωB97M-V": 0.15, "spread": "0.39 eV (75%)"}, "vibrations": "calculated and estimated", "log10_prefactor_per_second_at_250_C": 12.9, "notes_on_the_results": {"doubts": ["Its saddle wasn't followed down to the reactants and the products.", "Other bonds changed too, or an inhibitor was pushed up, and the energies include that."]}}}}, "precursor_on_a_layer_with_one_molecule_missing": {"Ru(0001)": {"note": "These take the layer as given, though r²SCAN+rVV10 doesn't show it to stay at 150 or 250 or 350 °C.", "cell": "1.57 nm², with 142 atoms in the slab and its layer, 2×2 k-points and a cutoff of 540 eV", "not_searched": ["No further reaction was searched, since in the learned potential the precursor reacts freely with the face itself."], "whole_molecule": {"held_by": "bonding of its C to the face's Ru, bonding of its Ru to the face's Ru and bonding of its O to the face's Ru", "shortest_distances_Å": {"its Ru to the face's Ru": 2.62, "its C to the face's Ru": 1.95}, "height_of_its_Ru_above_the_undisturbed_layer's_highest_heavy_atom_Å": -2.3, "bader_charge_of_the_bound_molecule_e": -1.38, "binding_energy_eV": {"r²SCAN+rVV10": -3.9, "rev-vdW-DF2": -3.33, "optB88-vdW": -3.19, "spread": "0.71 eV (18%)"}, "vibrations": "estimated", "desorption": {"log10_prefactor_per_second_at_250_C": 19.0, "log10_rate_constant_per_second": {"r²SCAN+rVV10": [-27.3, -18.4, -12.4], "rev-vdW-DF2": [-20.4, -12.9, -7.8], "optB88-vdW": [-18.8, -11.6, -6.7], "spread": [8.5, 6.8, 5.7]}}}, "fastest_reaction_by_r²SCAN+rVV10_at_250_C": {"equation": "Ru(tmm)(CO)₃ → Ru(tmm)(CO)₂* + CO*", "doubts": ["Some of these results are doubtful; see the notes after them."], "sort": "scission of its Ru–CO bond", "reaction_energy_eV": {"r²SCAN+rVV10": -3.65, "rev-vdW-DF2": -2.98, "optB88-vdW": -2.99, "spread": "0.67 eV (18%)"}, "vibrations": "estimated", "notes_on_the_results": {"doubts": ["Its energy rises all the way to its products, with no transition state. By r²SCAN+rVV10 at 250 °C its product mostly falls back, so its rate rests on the assumed further step, and would be higher if that is quicker, as when its parts move apart on the metal or one of them desorbs."]}}}, "bare Al₂O₃": "The cell holds one molecule, so this is the clean surface."}, "comparison": {"about": "These are calculated steps on ideal slabs, and no forecast of whether or where a film grows, even where the methods agree. A rule that we built on such steps called 22 of 50 published cases of selective deposition rightly (44%), where always saying “no selectivity” gets 25. What follows comes from the same states as the rates above. The precursor's uptake is how often an empty site gains it for at least a second. Where the bound molecule stays that long, every collision is assumed to count, less any that a calculated saddle before that state turns back. Otherwise it's the collisions times the chance of its likeliest reaction that leaves its central atom there. It has a range where a product can fall back or carry that atom off, or where the whole molecule, if it ignored its neighbours, would fill most sites but leaves within a second, as the further step that uses that state up takes a second or no time. Where r²SCAN+rVV10 has a by-product leave within that second, its calculated exit is the further step, and gives no range. By our own criterion the inhibitor stays where a lone molecule takes the layer's form within 100 s at 100 Pa, and then can't return to the gas within a second. A form that loses an H to a metal, or an acidic one to a bare metallic nitride's N or a metal's adsorbed O (whose hop to the metal is assumed), stays instead unless it's over 0.2 eV uphill in free energy, with that H adsorbed or gone as H₂ at 0.1 Pa, and always where we lack the H's energy. The layer is then taken to be complete, unless heat removes one of its molecules, or takes one over the top of a scission on a metal (other than a β hydrogen's), within a second, which may only thin it, and the precursor then has no rate. Nor has it where a form that wouldn't last crosses such a top, or loses one of two fragments other than H, sooner than it returns to the gas. Otherwise, where no form stays the surface is taken to be clean, though a few molecules may still break there, and where only another form does, whose layer wasn't calculated, the precursor has no rate. A layer is full by our own cut-off on what a further molecule gains, and a missing molecule's site is as it was before the inhibitor came. Further bonds, cross-links and reactions of a molecule's leftover ligands are left out, and only a few sorts of loss were searched. A form that has given off a by-product is assumed not to return, though on a hydroxylated oxide it might, by taking a neighbouring OH's proton.", "the_inhibitor's_fate": {"Ru(0001)": {"note": "These leave out a possible way of decomposing, which wasn't searched.", "r²SCAN+rVV10": ["thins or decomposes", "thins or decomposes", "thins or decomposes"], "rev-vdW-DF2": ["thins or decomposes", "thins or decomposes", "thins or decomposes"], "optB88-vdW": ["thins or decomposes", "thins or decomposes", "thins or decomposes"]}, "bare Al₂O₃": {"note": "These leave out its decomposition, which has no calculated rate.", "r²SCAN+rVV10": ["stays", "stays", "stays"], "rev-vdW-DF2": ["stays", "stays", "has no known fate (its layer's energies and a lone molecule's disagree)"], "optB88-vdW": ["stays", "stays", "stays"], "HSE06-D3(BJ)": ["stays", "stays", "stays"], "ωB97M-V": ["stays", "stays", "stays"]}}, "log10_of_the_precursor's_uptake_on_Ru(0001)_over_that_on_bare Al₂O₃": {"without the inhibitor": {"r²SCAN+rVV10": ["0.0 to 4.6", "0.3 to 4.4", "0.9 to 4.2"], "rev-vdW-DF2": ["0.7 to 6.7", "1.6 to 6.1", "2.2 to 5.7"], "optB88-vdW": ["0.0 to 3.0", "0.3 to 3.1", "0.9 to 3.1"], "spread": [3.7, 3.0, 2.6]}}, "at_250_C": {"the inhibitor": "By r²SCAN+rVV10, on Ru(0001) the inhibitor thins or decomposes, and on bare Al₂O₃ it stays. On Ru(0001) heat breaks up a better-held molecule of the layer in very roughly 10^-11 s (C₅H₁₄NSi* → CH₂* + C₄H₁₂NSi*, -0.7 eV), though its fragments may rejoin. What that leaves can differ from the calculated gap. On Ru(0001) H₂ removes a better-held molecule of the layer in about 10^-3 s (C₅H₁₄NSi* + H₂ → SiMe₃(NMe₂) + H*, +0.6 eV), which may only thin it, as it's crowded. What that leaves can differ from the calculated gap. On bare Al₂O₃ the layer that we call full hides only 50% of the face, not counting any groups of the face's own. On bare Al₂O₃ no rate is given for the layer's loss by heat or H₂.", "without the inhibitor": "By r²SCAN+rVV10, on Ru(0001) the precursor binds by 4.2 eV and stays, and is assumed to be taken up at every collision, which is an upper limit, as any barrier on its way in is left out. On Ru(0001) its bound state already has a bond far longer than in the gas, and so is partly reacted. On bare Al₂O₃ the precursor is taken up by reacting (Ru(tmm)(CO)₃ → Ru(tmm)(CO)₂* + CO), at about 10^0 s⁻¹, or at about 10^4 s⁻¹ if the product of another path (Ru(tmm)(CO)₃ → RuC₇H₆O₃*, with new covalent bonds), which can fall back, is used up at once. Its calculated uptake is left undecided between the two by r²SCAN+rVV10 and optB88-vdW, but at least tenfold faster on Ru(0001) by rev-vdW-DF2. It's over 1 s⁻¹ on both by optB88-vdW."}}, "run_times": {"about": "Measured hours of all the calculations that this pair draws on, most of which other records share. A card is a GPU.", "programs": ["dft", "dft", "PET-MAD-S 1.6.0", "simple-dftd3 1.7"], "r²SCAN+rVV10": {"core_hours": 1685.36}, "rev-vdW-DF2": {"core_hours": 164.45}, "optB88-vdW": {"core_hours": 174.68}, "HSE06-D3(BJ)": {"core_hours": 43.17, "card_hours": 0.01}, "ωB97M-V": {"core_hours": 98.56, "card_hours": 0.02}, "searches, and other runs": {"core_hours": 550.88, "card_hours": 0.18}}}